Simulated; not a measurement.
{"formula": "K2TaI2Br4", "space_group": "P-1", "property": "magnetic ordering temperature, exchange couplings and magnons", "method": {"name": "r²SCAN+rVV10 fit to collinear orders' energies, with a classical Monte Carlo", "program": "The DFT code and UppASD 6.0.2", "known_error": "On insulators in our tests, it came within a quarter of the measured ordering temperature for 8 of 17, and was mostly too high."}, "notes": ["These values belong to the calculated collinear order, which may well not be the real one, and another order would have others.", "The couplings are from the energies of collinear orders, with the relaxed crystal held. 15 runs were made, in cells of up to 36 atoms. The k-meshes have 54 to 108 points.", "The model leaves out anisotropy, which can hold a collinear order against a small gain.", "The Curie–Weiss temperature is much rougher than an ordering temperature, and can have the wrong sign where couplings compete.", "A coupling's neighbours are the number of such pairs that an atom of its first site has, on average.", "With the same couplings, quantum spins S would have mean-field and Curie–Weiss temperatures (S + 1)/S times as large as these classical ones.", "The values leave out spin–orbit coupling.", "The remaining notes are on the crystal's structure and ground state.", "Without a U, the gap in r²SCAN+rVV10 of a compound with moments on an open d shell can be several times too narrow.", "The magnetic orders were compared without spin–orbit coupling, which is strong on Ta, and can change which is lowest.", "r²SCAN+rVV10 can choose the wrong magnetic order, or give one to a crystal that really has none."], "caution": "Some of these results are doubtful; see the notes after them.", "values": {"neel_temperature_K": null, "mean_field_temperature_K": null, "curie_weiss_temperature_K": 3.0, "model_keeps_the_order": false, "magnon_bandwidth_meV": null, "mean_spins_with_what_they_induce_μB": {"Ta": 1.0}, "chief_couplings": [{"pair": "Ta–Ta", "distance_Å": 7.4, "neighbours": 2, "spins": "parallel", "J_meV": 0.29}, {"pair": "Ta–Ta", "distance_Å": 7.4, "neighbours": 2, "spins": "opposed", "J_meV": 0.06}, {"pair": "Ta–Ta", "distance_Å": 7.54, "neighbours": 2, "spins": "opposed", "J_meV": 0.41}, {"pair": "Ta–Ta", "distance_Å": 7.59, "neighbours": 2, "spins": "parallel", "J_meV": 0.49}, {"pair": "Ta–Ta", "distance_Å": 7.74, "neighbours": 2, "spins": "opposed", "J_meV": -1.17}, {"pair": "Ta–Ta", "distance_Å": 7.8, "neighbours": 2, "spins": "parallel", "J_meV": 0.17}, {"pair": "Ta–Ta", "distance_Å": 10.15, "neighbours": 2, "spins": "opposed", "J_meV": 0.14}]}, "structure": {"cell": {"a": 7.394, "b": 7.4, "c": 7.544, "alpha": 117.59, "beta": 117.07, "gamma": 93.32}, "sites": [["K", "2i", 0.2538, 0.7029, 0.496], ["Ta", "1a", 0, 0, 0], ["I", "2i", 0.2349, 0.1773, 0.4929], ["Br", "2i", 0.2079, 0.7311, 0.9441], ["Br", "2i", 0.2866, 0.2719, 0.0644]], "relaxed_in": "r²SCAN+rVV10", "starting_structure": "a calculated one from the Alexandria database"}, "ground_state": {"method": "r²SCAN+rVV10", "program": "dft", "energy_above_hull_meV_per_atom": 24, "magnetic_order": "antiferromagnetic", "kind_of_order_is_decided_in_this_method": false}, "notes_on_the_results": {"notes": ["They are fitted to E = −Σ J e·e over pairs of unit vectors, so a positive J favours parallel spins. There are 7 couplings, out to 10.2 Å, which take in those of longer bonds. The fit misses the energies by 0.04 meV per spin, where those energies span 3.8 meV per spin. One of the orders lies 0.16 meV per spin below the calculated order.", "All of one atom's couplings add up to: Ta +3.02 meV. In such a sum each counts as positive where it favours this order. In the model, parallel spins lie 1.1 meV per spin above this order, with the structure held.", "Cooled in UppASD, the model ends in a spiral or canted state, 0.31 meV per spin below this order. That gain is 16.9% of the cooled state's energy. In that state the Ta–Ta pairs at 7.40 Å that are parallel in this order have a mean cosine of 0.00, and the Ta–Ta pairs at 7.54 Å that are opposed in this order have a mean cosine of +0.48.", "In a classical Monte Carlo (UppASD) the cooled state orders at 8.0 K, against 14 K in mean field. Since that state isn't the collinear order that was calculated, neither of its temperatures is given as a value.", "The remaining notes are on the crystal's structure and ground state.", "The crystal's relaxation began in space group C2/m with 9 atoms in the primitive cell, and didn't keep that symmetry."]}, "run_times": {"this_property": ["r²SCAN+rVV10 single point, 15 runs (spin-polarised): from 46 s (18 atoms, 108 k-points) to 6.6 min (36 atoms, 60 k-points) on 16 vCPUs (Intel Xeon), summing to 35 min.", "UppASD, classical Heisenberg Monte Carlo temperature scan with the model's ground state (2 spins and 14 couplings per cell, supercells of some thousands of spins): 22 s on 16 vCPUs (AMD EPYC).", "Together these used 9.5 vCPU-hours."]}}